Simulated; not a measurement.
{"formula": "Ca2(SO4)(OH)2", "space_group": "C2/c", "property": "electric field gradients and quadrupole couplings", "method": {"name": "r²SCAN", "program": "dft", "known_error": "In our tests on 74 crystals, 83 quadrupole couplings of various elements lay typically 10% from the measured ones, and within 25% four times in five, though small ones can be far off."}, "notes": ["The gradients are for atoms at rest. Vzz is the tensor's principal value of largest size. A coupling is the size of eQVzz/h, for the isotope's tabulated quadrupole moment Q (Stone, IAEA, INDC(NDS)-0833, 2021). A site's number counts its element's sites in the structure's order.", "Our tests had no ²H. Where water or a CH₃, NH₃ or NH₄ group turns, a measured coupling is an average, and can be far smaller.", "The remaining notes are on the crystal's structure and ground state.", "The gap in r²SCAN is typically 20 to 30% too narrow, by our tests."], "structure": {"cell": {"a": 11.504, "b": 8.101, "c": 6.676, "beta": 117.57}, "sites": [["Ca", "8f", 0.2482, 0.0959, 0.3168], ["H", "8f", 0.086, 0.3621, 0.1895], ["S", "4e", 0, 0.813, 0.25], ["O", "8f", 0.0495, 0.2894, 0.6239], ["O", "8f", 0.1084, 0.0795, 0.9109], ["O", "8f", 0.1773, 0.3671, 0.3005]], "relaxed_in": "r²SCAN", "starting_structure": "a calculated one from the Open Quantum Materials Database"}, "values": {"sites": {"Ca": {"Vzz_1e21_V_per_m2": -3.88, "asymmetry": 0.41, "isotope": "43Ca", "quadrupole_coupling_size_MHz": 3.83, "highest_NQR_line_MHz": 0.806}, "H": {"Vzz_1e21_V_per_m2": 4.27, "asymmetry": 0.02, "isotope": "2H", "quadrupole_coupling_size_MHz": 0.295, "highest_NQR_line_MHz": 0.223}, "S": {"Vzz_1e21_V_per_m2": -1.03, "asymmetry": 0.77, "isotope": "33S", "quadrupole_coupling_size_MHz": 1.73, "highest_NQR_line_MHz": 0.945}, "O1": {"Vzz_1e21_V_per_m2": 13.5, "asymmetry": 0.09, "Vzz_axis": "towards a neighbouring S", "isotope": "17O", "quadrupole_coupling_size_MHz": 8.37, "highest_NQR_line_MHz": 2.51}, "O2": {"Vzz_1e21_V_per_m2": 13.7, "asymmetry": 0.09, "Vzz_axis": "towards a neighbouring S", "isotope": "17O", "quadrupole_coupling_size_MHz": 8.48, "highest_NQR_line_MHz": 2.54}, "O3": {"Vzz_1e21_V_per_m2": 12.2, "asymmetry": 0.02, "Vzz_axis": "towards a neighbouring H", "isotope": "17O", "quadrupole_coupling_size_MHz": 7.56, "highest_NQR_line_MHz": 2.27}}}, "ground_state": {"method": "r²SCAN", "program": "dft", "energy_above_hull_meV_per_atom": 10, "magnetic_order": "none"}, "notes_on_the_results": {"notes": ["By Löwdin's projections, O1's p orbital along the axis of Vzz holds 1.45 electrons, and the two across it 1.78 each on average; O2's p orbital along the axis of Vzz holds 1.44 electrons, and the two across it 1.79 each on average; O3's p orbital along the axis of Vzz holds 1.50 electrons, and the two across it 1.81 each on average. These counts move charge from anions to cations, so they compare only between sites with like neighbours, and to about 0.03 electron. In our tests such counts followed large changes of a gradient, but not always those of about 10%."]}, "run_times": {"this_property": ["r²SCAN single point with electric field gradients (22 atoms, 144 k-points): 14 s on 16 vCPUs (Intel Xeon).", "r²SCAN single point (22 atoms, 144 k-points): 10 s on 16 vCPUs (Intel Xeon).", "Together these used 6.4 vCPU-minutes."]}}